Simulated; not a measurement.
{"formula": "(ClF2)(AsF6)", "space_group": "C2/c", "property": "orbital make-up of the electronic states", "method": {"name": "r²SCAN+rVV10, with Löwdin's projections of the states", "program": "our DFT code", "known_error": "In our tests on 61 crystals, our DFT code and VASP agreed within 0.05 eV on a centre and 1 point on a share nine times in ten, but another choice of orbitals often changes a share by 10 to 60% of itself, and typically moves a centre by 0.1 eV, or by 0.3 for an early metal's d and 0.7 for a metal's p."}, "notes": ["Our DFT code projects the states on free atoms' orbitals, made orthogonal by Löwdin's method, and our own script averages over energy, so counts and shares are approximate.", "A shell's centre is the mean energy of the middle 80% of its filled states, over all its element's atoms, and its marks are the means around their 10% and 90% points. Its count includes its share of the bonds, so a formally empty shell has one too.", "What a shell has below the lowest energy that is counted, as in the 2s bands of N, O and F, is left out, so its count can be short.", "Energies are from the valence-band top, and states are counted down to −12 eV, or −17 for As 4s. A shell may have gaps between its marks, so its centre is a mean and needn't be a level. Weight in a distant band can pull a mark far out, and the centre too.", "The shares of the highest filled and the lowest empty state are means over any states that are degenerate with them. Those within 0.3 eV can differ, since a flatter band nearby can outweigh that state.", "The rest of the states lies in shells that aren't named, such as most elements' outer s, or in no orbital, as between the atoms.", "The remaining notes are on the crystal's structure and ground state.", "In a crystal of molecules, the gap in r²SCAN+rVV10 was typically 35 to 45% narrower than by G₀W₀ in our tests."], "structure": {"cell": {"a": 8.063, "b": 7.701, "c": 9.719, "beta": 113.72}, "sites": [["As", "4a", 0, 0, 0], ["Cl", "4e", 0, 0.3474, 0.25], ["F", "8f", 0.0783, 0.1616, 0.6325], ["F", "8f", 0.071, 0.4858, 0.1658], ["F", "8f", 0.1178, 0.1573, 0.1398], ["F", "8f", 0.19, 0.025, 0.4618]], "relaxed_in": "r²SCAN+rVV10", "starting_structure": "a calculated one from the Materials Project"}, "values": {"filled_shells": {"As 4s": {"electrons_per_atom": 0.6, "centre_eV": -8.74, "lower_mark_eV": -8.8, "upper_mark_eV": -7.9}, "As 4p": {"electrons_per_atom": 0.9, "centre_eV": -4.8, "lower_mark_eV": -5.3, "upper_mark_eV": -4.0}, "Cl 3p": {"electrons_per_atom": 3.4, "centre_eV": -4.48, "lower_mark_eV": -7.9, "upper_mark_eV": -0.1}, "F 2p": {"electrons_per_atom": 5.4, "centre_eV": -2.5, "lower_mark_eV": -6.0, "upper_mark_eV": -0.6}}, "shares_within_0.3_eV_of_the_valence_band_top_percent": {"F 2p": 58, "Cl 3p": 42}, "shares_within_0.3_eV_of_the_conduction_band_bottom_percent": {"Cl 3p": 57, "F 2p": 34, "As 4s": 1, "As 4p": 1, "the rest": 8}, "shares_of_the_highest_filled_state_percent": {"Cl 3p": 50, "F 2p": 49}, "shares_of_the_lowest_empty_state_percent": {"Cl 3p": 56, "F 2p": 33, "As 4s": 2, "the rest": 8}}, "ground_state": {"method": "r²SCAN+rVV10", "program": "our DFT code", "energy_above_hull_meV_per_atom": 0, "magnetic_order": "none"}, "run_times": {"this_property": ["Our DFT code, r²SCAN+rVV10 single point with density of states (20 atoms, 5×5×5 k-mesh, 11×11×11 k-mesh for the density of states): 64 s on 16 vCPUs (Intel Xeon)."]}}